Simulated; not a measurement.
{"formula": "Ba2YPdO6", "space_group": "Fm-3m", "property": "electric field gradients and quadrupole couplings", "method": {"name": "r²SCAN", "program": "dft", "known_error": "In our tests on 74 crystals, none a known magnet or with a U, 83 quadrupole couplings lay typically 10% from the measured ones, but small ones can be far off, and in four salts with nearly degenerate d orbitals Fe's Mössbauer splittings were mostly 1.6 to 3 times too large."}, "notes": ["The gradients are for atoms at rest. Vzz is the tensor's principal value of largest size. A coupling is the size of eQVzz/h, for the isotope's tabulated quadrupole moment Q (Stone, IAEA, INDC(NDS)-0833, 2021).", "The gradients are those of the magnetic state, whose order, uneven filling of the orbitals or slight distortion can give a site a gradient or an asymmetry that the structure's symmetry forbids. Where it makes a site's atoms differ, the largest is given. An NQR line leaves out the hyperfine field of that order, which would split it.", "The remaining notes are on the crystal's structure and ground state.", "Without a U, r²SCAN can turn an insulating oxide or halide with moments into a metal.", "r²SCAN can give a metal moments that are too large, or that the real one lacks, and can choose the wrong order."], "caution": "The crystal's structure or ground state is in some doubt; see the notes after the results.", "structure": {"cell": {"a": 8.346}, "sites": [["Ba", "8c", 0.25, 0.25, 0.25], ["Y", "4a", 0, 0, 0], ["Pd", "4b", 0.5, 0.5, 0.5], ["O", "24e", 0.2637, 0, 0]], "relaxed_in": "r²SCAN", "starting_structure": "a calculated one from the Alexandria database"}, "values": {"sites": {"Ba": {"Vzz_1e21_V_per_m2": 0.0}, "Y": {"Vzz_1e21_V_per_m2": 0.0}, "Pd": {"Vzz_1e21_V_per_m2": 0.0}, "O": {"Vzz_1e21_V_per_m2": 10.0, "asymmetry": 0.0, "Vzz_axis": "along ⟨100⟩ (along its bonds to Pd and Y)", "isotope": "17O", "quadrupole_coupling_size_MHz": 6.2, "highest_NQR_line_MHz": 1.86}}}, "ground_state": {"method": "r²SCAN", "program": "dft", "energy_above_hull_meV_per_atom": 18, "magnetic_order": "ferromagnetic"}, "notes_on_the_results": {"notes": ["Among the atoms of O, Vzz lies along 3 different directions.", "By Löwdin's projections, O's p orbital along the axis of Vzz holds 1.47 electrons, and the two across it 1.72 each on average. These counts move charge from anions to cations, so they compare only between sites with like neighbours, and to about 0.03 electron. In our tests such counts followed large changes of a gradient, but not always those of about 10%.", "The remaining notes are on the crystal's structure and ground state.", "The Pd ions lie on a symmetry axis and, by a rough count from the net moment, may have their d level partly filled. Uniform strains that split it led to no clearly lower state, but no run started from a Jahn–Teller distortion that alternates from ion to ion. So r²SCAN could have missed a gap that needs such a distortion, or an order of the orbitals or charges."]}, "run_times": {"this_property": ["r²SCAN single point with electric field gradients, 2 runs (10 atoms, spin-polarised): 14 s (11×11×11 k-mesh) and 25 s (14×14×14 k-mesh) on 16 vCPUs (AMD EPYC).", "r²SCAN single point (10 atoms, 1,024 k-points, spin-polarised): 32 s on 4 vCPUs (AMD EPYC).", "Together these used 13 vCPU-minutes."]}}